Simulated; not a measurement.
{"formula": "RbBiMo2O8", "space_group": "P2_1/c", "property": "band gap", "method": {"name": "HSE06, without phonons or spin–orbit coupling, but for the values that name the coupling", "program": "dft"}, "notes": ["HSE06's band edges were sought on its k-mesh, at points where the ground state's bands lie at or near their edges, and where its own levels pointed to a narrower gap. So a place that symmetry doesn't fix is usually taken from those bands, and is only rough.", "The change that spin–orbit coupling makes to the gap is from HSE06 made self-consistent with it.", "HSE06's band edges weren't searched for again with the coupling, so its gap with that may really be narrower.", "Coordinates of k are in the reciprocal axes of the conventional cell."], "caution": "The crystal's structure or ground state is in some doubt; see the notes after the results.", "values": {"band_gap_eV": 4.06, "gap_type": "direct", "valence_top_at": "near k = (0.02, 0, 0.43)", "conduction_bottom_at": "near k = (0.02, 0, 0.43)", "least_direct_gap_eV": 4.06, "band_gap_with_spin_orbit_eV": 3.75, "least_direct_gap_with_spin_orbit_eV": 3.75}, "structure": {"cell": {"a": 11.7, "b": 12.078, "c": 5.275, "beta": 92.16}, "sites": [["Rb", "4e", 0.1194, 0.1256, 0.4837], ["Bi", "4e", 0.3796, 0.6225, 0.993], ["Mo", "4e", 0.1577, 0.6462, 0.499], ["Mo", "4e", 0.3852, 0.1135, 0.9784], ["O", "4e", 0.0626, 0.7256, 0.6716], ["O", "4e", 0.0806, 0.5526, 0.3182], ["O", "4e", 0.2323, 0.5631, 0.7392], ["O", "4e", 0.2767, 0.195, 0.0852], ["O", "4e", 0.2765, 0.7094, 0.317], ["O", "4e", 0.3223, 0.0261, 0.7386], ["O", "4e", 0.4497, 0.0387, 0.2453], ["O", "4e", 0.4944, 0.1974, 0.8474]], "relaxed_in": "r²SCAN", "starting_structure": "a calculated one from the Materials Project"}, "ground_state": {"method": "r²SCAN", "program": "dft", "energy_above_hull_meV_per_atom": 0, "band_gap_eV": 3.27, "band_gap_with_spin_orbit_eV": 3.01, "magnetic_order": "none"}, "notes_on_the_results": {"notes": ["The remaining notes are on the crystal's structure and ground state.", "The ground state's band edges weren't searched for again with spin–orbit coupling, so its gap with that may be too wide."], "on_the_method": {"known_error": "In our tests on 35 oxides of early transition metals to which it gave over 4 eV, HSE06's gap was always wider than the measured one, mostly an edge of absorption, by 1.0 eV on average."}}, "run_times": {"this_property": ["HSE06 single point with band energies (48 atoms, 8 k-points, bands at 6 k-points): 55 s on 32 vCPUs (AMD EPYC).", "HSE06 single point with band energies (48 atoms, 6 k-points, bands at 1 k-point): 38 s on 16 vCPUs (AMD EPYC).", "HSE06+SOC single point with band energies (48 atoms, 6 k-points, bands at 1 k-point): 2.1 min on 32 vCPUs (AMD EPYC).", "Together these used 1.8 vCPU-hours."]}}